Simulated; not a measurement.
{"formula": "K3Nb3O6(BO3)2", "space_group": "P31m", "property": "large polarons", "method": {"name": "r²SCAN, by Fröhlich's model and Feynman's solution of it, from the band masses, the Born charges and the vibrations at Γ", "program": "dft", "known_error": "In our tests on six simple semiconductors and halides, the electrons' coupling lay within 20% of the value that follows from measurements in five (listed by Devreese, arXiv:cond-mat/0004497) and was half of it in CuCl (whose measured phonon we took from memory), and holes, edges of d or f bands and compounds of Pb, Bi or Po weren't tested."}, "notes": ["Masses are in electron masses, at the polar phonons' energy from each band edge, and α is the Fröhlich coupling. The model leaves out short-range forces, which can trap a carrier whatever its α.", "The remaining notes are on the crystal's structure and ground state.", "The gap in r²SCAN is typically 20 to 30% too narrow, by our tests."], "values": {"electron_frohlich_coupling": 2.39, "electron_polaron_binding_meV": 203, "electron_polaron_mass_m_e": 1.2, "hole_frohlich_coupling": null, "hole_polaron_binding_meV": null, "hole_polaron_mass_m_e": null, "mean_longitudinal_polar_phonon_meV": 82}, "structure": {"cell": {"a": 8.802, "c": 3.954}, "sites": [["K", "3c", 0.4039, 0, 0], ["Nb", "3c", 0.7538, 0, 0.4809], ["B", "2b", "1/3", "2/3", 0.5172], ["O", "3c", 0.1796, 0, 0.5126], ["O", "3c", 0.7379, 0, 0.0157], ["O", "6d", 0.1879, 0.6847, 0.5177]], "relaxed_in": "r²SCAN", "starting_structure": "a calculated one from the Materials Project"}, "ground_state": {"method": "r²SCAN", "program": "dft", "energy_above_hull_meV_per_atom": 0, "magnetic_order": "none"}, "notes_on_the_results": {"notes": ["ε∞ is 4.08 and ε₀ is 23.2, and 1/ε∞ − 1/ε₀, as a mean over directions, is 0.202. The longitudinal polar modes that screen most lie between 46 and 172 meV. One mean stands for them only roughly.", "Electrons, at Γ: the conductivity mass is 0.75, and α uses ⟨√m⟩² = 0.79. Summed over the polar modes, α is 2.39, and with a mean phonon of 82 meV the length √(ħ/2mω) is 7.7 Å. The polaron is bound by 203 meV, and its mass is 1.2.", "Holes, at A: the conductivity mass is 6.9, and α uses ⟨√m⟩² = 8.7. Summed over the polar modes, α is 7.95, and with a mean phonon of 82 meV the length √(ħ/2mω) is 2.3 Å. The polaron is bound by 788 meV, and its mass is 270. By direction and band, the masses run from about 8.0 to 37 or more, so one mass stands for them only roughly. The polaron's binding and mass are unsure, since so strongly coupled a carrier may well trap itself and hop, which a large polaron's model doesn't describe. None of these numbers for the holes counts as a value, since their band is so far from a parabola that the fitted conductivity mass may be far too light, and since in r²SCAN another valley at Γ, or a flat stretch of the band, lies within 0.05 eV of their edge, and the model leaves that out."]}, "run_times": {"this_property": ["r²SCAN DFPT Γ-point phonons, permittivity and Born charges with their ground state (20 atoms, 63 k-points, further k-points of its own for the field's response): 1.9 min on 16 vCPUs (Intel Xeon).", "r²SCAN single point with band energies, 2 runs (20 atoms, 54 k-points, bands at 56 k-points): 15 to 16 s each on 16 vCPUs (AMD EPYC).", "r²SCAN single point with band energies, 3 runs (20 atoms, 54 k-points): from 15 s (bands at 6 k-points) to 28 s (bands at 9 k-points) on 4 vCPUs (AMD EPYC), summing to 58 s.", "Together these used 43 vCPU-minutes."]}}